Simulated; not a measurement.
{"formula": "NaB3H8", "space_group": "Pmmn", "property": "band gap", "method": {"name": "HSE06, without phonons or spin–orbit coupling, but for the values that name the coupling", "program": "dft"}, "notes": ["HSE06's band edges were sought on its k-mesh, at points where the ground state's bands lie at or near their edges, and where its own levels pointed to a narrower gap. So a place that symmetry doesn't fix is usually taken from those bands, and is only rough.", "Coordinates of k are in the reciprocal axes of the conventional cell."], "structure": {"origin_choice": 2, "cell": {"a": 4.572, "b": 7.515, "c": 5.896}, "sites": [["Na", "2a", 0.25, 0.25, 0.0505], ["B", "2b", 0.25, 0.75, 0.5152], ["B", "4e", 0.25, 0.6317, 0.2528], ["H", "4e", 0.25, 0.5668, 0.4507], ["H", "4f", 0.5267, 0.25, 0.3783], ["H", "8g", 0.0278, 0.5673, 0.1789]], "relaxed_in": "r²SCAN+rVV10", "starting_structure": "a calculated one from the Materials Project"}, "values": {"band_gap_eV": 6.12, "gap_type": "indirect", "valence_top_at": "near k = (0.36, 0, 0.5)", "conduction_bottom_at": "Γ", "least_direct_gap_eV": 6.21, "least_direct_gap_at": "Γ", "band_gap_with_spin_orbit_eV": 6.12}, "ground_state": {"method": "r²SCAN+rVV10", "program": "dft", "energy_above_hull_meV_per_atom": 62, "band_gap_eV": 5.23, "magnetic_order": "none"}, "notes_on_the_results": {"notes": ["Spin–orbit coupling doesn't change the gap in r²SCAN on this structure, and so is taken not to change HSE06's.", "The remaining notes are on the crystal's structure and ground state.", "Another structure of this formula, a measured one (COD 4337144) in space group Pmn2_1, lies 6 meV per atom below the crystal."], "on_the_method": {"known_error": "In our tests on 19 crystals other than halides to which it gave over 6 eV, HSE06 missed the measured gap, mostly an edge of absorption, by 0.65 eV on average, and was usually too narrow."}}, "run_times": {"this_property": ["HSE06 single point with band energies (24 atoms, 36 k-points, bands at 8 k-points): 8 s on 16 vCPUs (AMD EPYC).", "r²SCAN single point, 2 runs (24 atoms): 5 s (54 k-points) and 10 s (200 k-points) on 4 vCPUs (AMD EPYC).", "r²SCAN single point with band energies (24 atoms, 54 k-points, bands at 72 k-points): 6 s on 16 vCPUs (AMD EPYC).", "r²SCAN single point with band energies, 2 runs (24 atoms, 54 k-points): 7 s (bands at 21 k-points) and 7 s (bands at 10 k-points) on 4 vCPUs (AMD EPYC).", "r²SCAN+SOC single point with band energies (24 atoms, 54 k-points, with a search for the band edges over many further k-points): 7 s on 16 vCPUs (AMD EPYC).", "Together these used 7.5 vCPU-minutes.", "Of these, the runs added for a study of the band edges with spin–orbit coupling (methods run: r²SCAN, r²SCAN+SOC) used 5.4 vCPU-minutes.", "A calculation may also rest on runs that weren't added for it."]}}